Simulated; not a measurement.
{"formula": "Cs3MnF7", "space_group": "P4/mbm", "property": "Bader charges", "method": {"name": "r²SCAN+U (U = 1.7 eV on Mn), with Bader's analysis of the density", "program": "our DFT code", "known_error": "In our tests on over 100 crystals, our DFT code's and VASP's mean charges of an element differed by 0.01 e in the median, and by about 0.3 e at most, in perchlorates, where our DFT code's match a calculation with all the electrons."}, "notes": ["Sites are numbered by element in the order of the structure's list, and are given only where an element's atoms differ by 0.05 e or more.", "A Bader charge is not an oxidation state: in a salt it's usually smaller, and in an alloy it also counts how the atoms share the space.", "Our own script averages the atoms' charges, and gives any maximum of the density on a bond between two like atoms of a non-metal or metalloid to those atoms.", "The remaining notes are on the crystal's structure and ground state.", "In our tests on five chlorides and bromides, the gap in r²SCAN with a U was up to 1.5 eV too narrow. We have tested no fluoride, whose gap may be several eV too narrow.", "r²SCAN+U can choose the wrong magnetic order, or give one to a crystal that really has none."], "caution": "The crystal's structure or ground state is in some doubt; see the notes after the results.", "structure": {"cell": {"a": 8.337, "c": 6.24}, "sites": [["Cs", "2a", 0, 0, 0], ["Cs", "4h", 0.1914, 0.6914, 0.5], ["Mn", "2d", 0, 0.5, 0], ["F", "2b", 0, 0, 0.5], ["F", "4g", 0.1537, 0.6537, 0], ["F", "8k", 0.3919, 0.8919, 0.2072]], "relaxed_in": "r²SCAN+U (U = 1.7 eV on Mn)", "starting_structure": "a measured one from the Crystallography Open Database"}, "values": {"mean_charges_e": {"Cs": 0.93, "Mn": 2.26, "F": -0.72}, "charges_of_unlike_sites_e": {"F1": -0.89, "F2": -0.69, "F3": -0.69}, "mean_basin_volumes_Å3": {"Cs": 34.4, "Mn": 6.2, "F": 15.4}}, "ground_state": {"method": "r²SCAN+U", "program": "our DFT code", "energy_above_hull_meV_per_atom": 0, "magnetic_order": "ferromagnetic", "kind_of_order_is_decided_in_this_method": false}, "notes_on_the_results": {"notes": ["The remaining notes are on the crystal's structure and ground state.", "The magnetic order is undecided, since the lowest states are too close to rank with confidence."]}, "run_times": {"this_property": ["Our DFT code, r²SCAN+U single point with Bader charges (22 atoms, 128 k-points, spin-polarised): 38 s on 16 vCPUs (AMD EPYC)."]}}